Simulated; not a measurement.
{"formula": "Na2AcIrO6", "space_group": "P2_1/c", "property": "relaxed structure and formation energy", "method": {"name": "r²SCAN", "program": "Our DFT code, and our DFT code for spin–orbit coupling, in r²SCAN's locally collinear form", "known_error": "On oxides and halides in our tests, it missed measured formation enthalpies by 0.07 eV per atom and volumes by 1% on average."}, "notes": ["A learned potential took the relaxation's first steps, and DFT finished it. No distortion of lower symmetry was looked for, except any that an order of spins or orbitals brings, so the crystal may be unstable against one.", "The values with spin–orbit coupling rest on a further run, with no atom moved and the spins started along c. All the others leave it out. In our tests on six compounds, our DFT code and VASP differed by 0.01 eV per atom on average in the coupling's effect on the formation energy.", "The hull is built from a list of measured and predicted phases of these elements, in the same method. Most of those were relaxed by a learned potential and then loosely by DFT, which in a few left the potential's cell as it was.", "In our tests the cohesive energies of 22 transition metals missed by 0.4 eV per atom on average, and a compound carries its elements' errors in proportion.", "A label such as O1 counts that element's sites, in the structure's order.", "The formation energy is relative to bcc Na, fcc Ac, fcc Ir and O₂ molecules.", "Our list of phases has no other structure of this formula, so none was compared.", "Actinium has no stable isotope, so this crystal is radioactive.", "Its gap is called direct or indirect in the zone of the magnetic cell, which is twice as large as the crystal's primitive cell and folds its bands.", "Its two gaps alone don't show whether spin–orbit coupling has inverted the bands.", "The magnetic orders were compared without spin–orbit coupling, which is strong on Ir, and can change which is lowest.", "r²SCAN can choose the wrong magnetic order, or give one to a crystal that really has none."], "caution": "Some of these results are doubtful; see the notes after them.", "values": {"formation_energy_eV_per_atom": -1.743, "energy_above_hull_meV_per_atom": 110, "cohesive_energy_eV_per_atom": 4.73, "band_gap_eV": 0.05, "gap_is_direct": false, "least_direct_gap_eV": 0.06, "density_g_per_cm3": 6.73, "volume_Å3_per_atom": 13.85, "magnetic_order": "antiferromagnetic", "kind_of_order_is_decided_in_this_method": true, "net_moment_μB_per_formula_unit": 0.0, "formation_energy_with_spin_orbit_eV_per_atom": -1.756, "band_gap_with_spin_orbit_eV": 0.1, "dimensions_of_bonding": 3, "is_polar": false, "nearest_neighbours_Å": {"Ir–O": 1.87, "Na–O": 2.33, "Ac–O": 2.41}, "neighbours": {"Na": "7 O at 2.33 to 2.98 Å [1 more O at 3.29 Å]", "Ac": "6 O (2 at 2.41, 2 at 2.49 and 2 at 2.53 Å) [AcO₆ octahedron, angles 80 to 100°]", "Ir": "6 O (2 at 1.87, 2 at 1.89 and 2 at 1.93 Å) [IrO₆ octahedron]", "O1": "1 Ir at 1.87 Å, 3 Na (1 at 2.33, 1 at 2.68 and 1 at 2.98 Å) and 1 Ac at 2.41 Å", "O2": "1 Ir at 1.93 Å, 2 Na at 2.39 and 2.57 Å and 1 Ac at 2.53 Å", "O3": "1 Ir at 1.89 Å, 2 Na at 2.35 and 2.44 Å and 1 Ac at 2.49 Å"}, "shortest_distances_of_other_pairs_Å": {"Na–Ac": 3.35, "Na–Ir": 3.36, "Na–Na": 3.81}, "lowest_mixture_of_other_formulas": [{"formula": "Na4IrO5", "space_group": "P-1", "share_of_atoms": 0.5, "formation_energy_eV_per_atom": -1.471, "structure_is_by_analogy": true}, {"formula": "Ac2IrO6", "space_group": "P2_1/c", "share_of_atoms": 0.45, "formation_energy_eV_per_atom": -2.481, "structure_is_from": "Alexandria"}, {"formula": "O2", "space_group": "C2/m", "share_of_atoms": 0.05, "formation_energy_eV_per_atom": -0.028, "structure_is_from": "the Materials Project"}], "energy_above_that_mixture_meV_per_atom": 110}, "structure": {"cell": {"a": 5.641, "b": 6.024, "c": 9.907, "beta": 124.62}, "sites": [["Na", "4e", 0.2213, 0.0415, 0.7317], ["Ac", "2a", 0, 0, 0], ["Ir", "2d", 0.5, 0, 0.5], ["O", "4e", 0.1836, 0.1629, 0.4599], ["O", "4e", 0.2556, 0.7411, 0.4114], ["O", "4e", 0.4042, 0.0784, 0.2893]], "relaxed_in": "r²SCAN", "before_relaxation": {"source": "a calculated one from the Alexandria database", "space_group": "P2_1/c", "cell": {"a": 5.751, "b": 6.028, "c": 10.124, "beta": 124.59}, "sites": [["Na", "4e", 0.2323, 0.0398, 0.7366], ["Ac", "2a", 0, 0, 0], ["Ir", "2d", 0.5, 0, 0.5], ["O", "4e", 0.1781, 0.1608, 0.459], ["O", "4e", 0.2765, 0.7323, 0.4278], ["O", "4e", 0.3879, 0.0629, 0.2843]]}}, "notes_on_the_results": {"notes": ["Through its 7 O, Na shares a face with 1 Ac, edges with 3 Na, 1 Ac and 3 Ir, and corners with 4 Na, 2 Ac and 1 Ir. Through its 6 O, Ac shares faces with 2 Na, edges with 2 Na, and corners with 4 Na and 6 Ir. Through its 6 O, Ir shares edges with 6 Na, and corners with 2 Na and 6 Ac.", "Without a U, the gap in r²SCAN of a compound with moments on an open d shell can be several times too narrow.", "The two runs' gaps are 0.10 eV with the coupling and 0.05 eV without it. The spins' common axis was held where it started, and another may be lower in energy.", "With spin–orbit coupling, Ir's spin density can point many ways within each atom, and r²SCAN has no unique form for that. The run with it takes the locally collinear form, which follows the spin's direction at each point. The gap and Ir's spin can depend strongly on that choice, and on the code. The projected form, which is our DFT code's default and takes only the spin along one axis, tends to give narrower gaps, and the multicollinear form wider ones. None is known to be the most accurate. We haven't tested this form's energies or densities of states against another code."]}, "run_times": {"relaxation_and_ground_state": ["The learned potential PET-MAD, first guess at the structure, which DFT may not use (20 atoms): 11 s on 4 vCPUs (AMD EPYC).", "Our DFT code, r²SCAN single point, 2 runs (20 atoms): 30 s (72 k-points, light settings) and 83 s (36 k-points, spin-polarised) on 4 vCPUs (Intel Xeon).", "Our DFT code, r²SCAN single point, 15 runs (spin-polarised): from 11 s (20 atoms, 80 k-points, light settings) to 3.3 min (20 atoms, 288 k-points) on 16 vCPUs, summing to 18 min.", "Our DFT code, r²SCAN relaxation, 3 runs (spin-polarised): from 9.4 min (20 atoms, 150 k-points, 12 steps) to 20 min (40 atoms, 72 k-points, 10 steps) on 16 vCPUs (Intel Xeon), summing to 47 min.", "Our DFT code, r²SCAN single point with band energies, 6 runs (40 atoms, 72 k-points, spin-polarised): from 2.0 min (bands at 30 k-points) to 6.0 min (bands at 138 k-points) on 16 vCPUs (Intel Xeon), summing to 20 min.", "Our DFT code, r²SCAN single point with band energies (40 atoms, 54 k-points, bands at 14 k-points, spin-polarised): 18 s on 16 vCPUs (Intel Xeon).", "Our DFT code, r²SCAN+SOC single point with band energies (40 atoms, 54 k-points, bands at 14 k-points, with a search for the band edges over many further k-points): 4.0 min on 16 vCPUs (Intel Xeon).", "Together these used 24 vCPU-hours."]}}